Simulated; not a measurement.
{"fragment": "CH3CCHC", "formula": "C4H4", "face": "Ir(100)", "about": "Part of a network of reactions for the thermal atomic layer deposition of Ir on itself. The slab was cut from the crystal at rev-vdW-DF2's lattice (a = 3.859 Å), and is 7.7 Å thick, with its lowest 60% of atoms held. In rev-vdW-DF2 its surface energy is 22% above that of the lowest face that was tried, (111). In rev-vdW-DF2's tests of this slab with Cl, CO and an adatom, a finer k-mesh than the energies' moved an energy of adsorption by up to 0.009 eV (0.5%), a wider cell (where the site was the same) by 0.02 eV (0.9%), and more held layers by 0.06 eV (3.3%), where the percentages are of those energies' mean size. This face is as it was cut. A real clean Ir(100) takes on a denser, nearly hexagonal top layer, which many adsorbates undo, and which wasn't calculated.", "method": "Plane-wave PAW DFT. rev-vdW-DF2 made the structures and vibrations, from starts that learned potentials proposed, and r²SCAN+rVV10, optB88-vdW and RPBE are single points on those structures. optB88-vdW is close kin to rev-vdW-DF2, so their agreement shows little, and RPBE has no dispersion, so it binds large fragments too weakly. A star marks what is adsorbed. Each fragment is alone in its cell on a clean face, where a film that grows is crowded and rough. Energies are electronic, with no zero-point energy unless they say so. The slab is Ir80, with its lowest 48 atoms held, in a cell of 1.19 nm² by 25 Å, with a dipole correction. Its k-mesh is 2×2 shifted for structures and 3×3 shifted for energies, which are extrapolated from a Gaussian smearing of 0.2 eV. Each energy had a search for lower electronic states. rev-vdW-DF2's also tested for a magnet, and the other methods have spin only where it found one. Free molecules and solids were relaxed in rev-vdW-DF2 too, in cells and meshes of their own, and each method has one cutoff for them and the slab. Atoms count as bonded within 1.22 times the sum of their covalent radii plus 0.1 Å, and hollows of different stacking aren't told apart. Wavenumbers are with the slab held still, so by the reduced mass the stretch of a bond to one of its atoms is too low, by up to about half where that atom is much the lighter.", "search": "The learned potential PET-MAD relaxed 112 starts, which were made by docking it at random sites. It then tried 64 changes to the lowest. Another learned potential relaxed 144 more starts. DFT relaxed 4 of the proposed structures.", "known_errors": ["Against 9 binding energies of H, O and small molecules on Ru, Rh and Ir, derived from measurements, the mean absolute error was 0.33 eV (29% of the mean size) in rev-vdW-DF2, 0.49 (43%) in r²SCAN+rVV10, 0.33 (29%) in optB88-vdW and 0.29 (25%) in RPBE. In rev-vdW-DF2, all of them were too strong. RPBE's error is mostly that of NH₃ and two alkanes, which it binds too weakly or not at all. In rev-vdW-DF2, 7 differences between them of over 0.2 eV (0.61 on average) were 25% off, and 100% had the right sign. So rev-vdW-DF2 missed our pass mark (0.2 eV and 25%, with differences under 50% off and 85% right in sign). Trends between faces are barely tested. No measured case had a halogen, a precursor or a large ligand, or was on Mo or a compound.", "A random 75 early fragments were searched again, about three times as hard and from another seed. In rev-vdW-DF2 that found a state over 0.1 eV lower (3% of a mean formation energy) in 6 of them, by at most 0.8 eV. The larger ones among them had had about 50 to 65 starts on PET-MAD, where later ones have 112."], "first_starts_that_became_something_else_on_PET-MAD": {"CH3CCC* + H*": 4}, "formation_energy_eV": {"reaction": "4 CH4(g) → CH3CCHC* + 6 H2(g)", "rev-vdW-DF2": 3.0, "r²SCAN+rVV10": 3.26, "optB88-vdW": 3.08, "RPBE": 4.43, "range": "1.43 eV, 42% of their mean size (0.26 eV without RPBE)", "signs": "agree"}, "in_rev-vdW-DF2": {"bonded": "C to 2 Ir (×2); C to 1 Ir", "bonds_to_the_slab_Å": {"C1–Ir(s)": [1.93, 1.95], "C2–Ir(s)": [2.28], "C4–Ir(s)": [2.04, 2.23]}, "own_bonds_Å": {"C1–C2": 1.44, "C2–H3": 1.1, "C2–C4": 1.43, "C4–C5": 1.5, "C5–H6": 1.1, "C5–H7": 1.1, "C5–H8": 1.1}, "bader_charge_e": -0.39, "bader_charges_e": {"C1": -0.31, "C2": -0.07, "H3": 0.07, "C4": -0.19, "C5": 0.03, "H6": 0.02, "H7": 0.02, "H8": 0.04}, "work_function_eV": {"clean": 5.81, "with_it": 5.17}, "d_band_centre_of_the_bonded_atoms_when_clean_eV": -2.02, "largest_move_of_a_slab_atom_Å": 0.21, "wavenumbers_cm-1": "127 141 179 240 291 394 421 468 508 639 817 926 966 1062 1138 1205 1338 1347 1389 1396 2861 2941 2977 3022", "poses_and_their_eV_above_it_on_the_structures_mesh": [["C to 2 Ir (×2); C to 1 Ir", 0.0], ["C to 2 Ir (×2); C to 1 Ir", 0.4]], "structure_Å": "C1 0.00 0.00 1.28; C2 -0.36 1.17 2.04; H3 -1.02 1.08 2.91; C4 0.34 2.38 1.73; C5 0.41 3.47 2.76; H6 -0.51 3.52 3.36; H7 0.59 4.46 2.32; H8 1.26 3.25 3.44; Ir(s) -1.33 -0.70 0.07; Ir(s) 1.45 -0.60 0.13; Ir(s) -1.26 2.17 0.19; Ir(s) 1.52 2.19 0.08"}, "run_times": ["a search for a fragment's poses with the learned potential PET-MAD (88 atoms): 533 s on 16 vCPUs (AMD EPYC).", "relaxations with a learned potential, and not DFT (88 atoms): 22 s on one shared H100.", "rev-vdW-DF2 relaxation of a slab, 5 runs (80 to 88 atoms): 58 to 388 s each on 16 vCPUs (AMD EPYC, Intel Xeon).", "rev-vdW-DF2 single point on a slab, with a search for lower electronic states, 3 runs (80 to 88 atoms): 29 to 818 s each on 16 vCPUs (AMD EPYC).", "r²SCAN+rVV10 single point on a slab, with a search for lower electronic states, 2 runs (80 to 88 atoms): 193 to 225 s each on 16 vCPUs (AMD EPYC).", "optB88-vdW single point on a slab, with a search for lower electronic states, 2 runs (80 to 88 atoms): 49 to 61 s each on 16 vCPUs (AMD EPYC).", "RPBE single point on a slab, with a search for lower electronic states, 2 runs (80 to 88 atoms): 56 to 65 s each on 16 vCPUs (AMD EPYC).", "rev-vdW-DF2 force constants of an adsorbate by finite differences in the DFT code, 2 runs (88 atoms): 449 to 720 s each on 16 vCPUs (AMD EPYC, Intel Xeon)."]}